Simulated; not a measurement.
{"series": "On surfaces of HfF₄, Si(CH₃)₄ hands one CH₃ to a metal atom, and leaves with one of the surface's halogen atoms", "what_changes": "the face or the site", "about": "These values are gathered from the members' own records, and the series may have further members that aren't given here. A pair of members is compared in the methods that have both. The methods disagree on it if two put it in opposite orders, each by more than any stated margin, and it's otherwise too close to tell if one is within that margin. Signs are counted likewise. A percentage is null where the mean size is within the margin. Agreement between methods doesn't show that they're right.", "quantities": [{"quantity": "the barrier from the lowest earlier minimum on the surface to the saddle, in eV", "methods_and_checks": ["A model of a step in thermal atomic layer etching. Materials and reagents are varied systematically, so this pair needn't be a known or workable etch. A star marks what is bound to the surface. Each gas is the one written molecule, though some would condense or form dimers, as those of Al and Ga do strongly. Plane-wave PAW DFT on slabs in the DFT code, with no zero-point terms. A learned potential proposed the structures, r²SCAN+rVV10 converged them, and any other method is a single point on those. This sort missed our check against the temperatures at which chlorosilanes begin to exchange Cl for F on fluoride powders, which tests only an order. Over 14 cases, the path's highest point over the free reagent in r²SCAN+rVV10 put 16 of 22 like pairs (73%) in the measured order, where the mark was 75% and chance gives 50%. No other reagent or sort of surface was tested. Si(CH₃)₄, which doesn't react, lay above SiCl₄ on 5 of the 5 fluorides that have both values, where the mark was 5 of 6. No single step's measured barrier was found. RPBE has no dispersion term, so can put a state that dispersion binds, as it does a large adsorbed molecule, far too high. The methods' agreement is therefore also counted without it. A search with twice the effort and another seed led DFT to a highest saddle or a product over 0.1 eV lower in 8 of 28 repeated cases (by up to 1.19 eV), and to another sort of outcome in 3. On bare oxides alone, it found a lower one in 4 of 7. "], "members": [{"member": "HfF₄(-111)", "note": "F* + Si(CH₃)₄ → CH₃* + SiF(CH₃)₃. Si goes to a terminal F of the same Hf atom.", "r²SCAN+rVV10": 1.37, "HSE06-D3(BJ)": 1.46, "rev-vdW-DF2": 1.41, "RPBE": 1.83, "ωB97M-V": 1.33}, {"member": "HfF₄(100)", "note": "F* + Si(CH₃)₄ → CH₃* + SiF(CH₃)₃. Si goes to a terminal F of the same Hf atom.", "r²SCAN+rVV10": 1.42, "HSE06-D3(BJ)": 1.48, "rev-vdW-DF2": 1.39, "RPBE": 1.62, "ωB97M-V": 1.37}, {"member": "HfF₄(100) with one added HfF₄ unit", "note": "No reliable value was found."}, {"member": "amorphous HfF₄", "note": "F* + Si(CH₃)₄ → CH₃* + SiF(CH₃)₃. Si goes to a terminal F of the same Hf atom. Its own record lists a doubt. It counts from the gas bound at another site.", "r²SCAN+rVV10": 1.32, "HSE06-D3(BJ)": 1.39, "rev-vdW-DF2": 1.31, "RPBE": 1.63, "ωB97M-V": 1.33}], "agreement": {"margin": 0.03, "all methods but RPBE": {"on_each_member's_sign": {"agree": 3, "disagree": 0}, "on_each_pair's_order": {"agree": 1, "disagree": 0, "too_close_to_tell": 2}}, "all methods": {"on_each_member's_sign": {"agree": 3, "disagree": 0}, "on_each_pair's_order": {"agree": 0, "disagree": 1, "too_close_to_tell": 2}}, "HSE06-D3(BJ) against r²SCAN+rVV10": {"on_each_member's_sign": {"agree": 3, "disagree": 0}, "on_each_pair's_order": {"agree": 2, "disagree": 0, "too_close_to_tell": 1}, "mean_difference": 0.0733, "mean_absolute_difference_as_percent_of_the_mean_size": 5.4, "mean_absolute_difference_in_changes_between_members_as_percent_of_their_mean_size": 30.0}, "rev-vdW-DF2 against r²SCAN+rVV10": {"on_each_member's_sign": {"agree": 3, "disagree": 0}, "on_each_pair's_order": {"agree": 2, "disagree": 0, "too_close_to_tell": 1}, "mean_difference": 0.0, "mean_absolute_difference_as_percent_of_the_mean_size": 1.9, "mean_absolute_difference_in_changes_between_members_as_percent_of_their_mean_size": 70.0}, "ωB97M-V against r²SCAN+rVV10": {"on_each_member's_sign": {"agree": 3, "disagree": 0}, "on_each_pair's_order": {"agree": 2, "disagree": 0, "too_close_to_tell": 1}, "mean_difference": -0.0267, "mean_absolute_difference_as_percent_of_the_mean_size": 2.4, "mean_absolute_difference_in_changes_between_members_as_percent_of_their_mean_size": 60.0}, "RPBE against r²SCAN+rVV10": {"on_each_member's_sign": {"agree": 3, "disagree": 0}, "on_each_pair's_order": {"agree": 1, "disagree": 1, "too_close_to_tell": 1}, "mean_difference": 0.323, "mean_absolute_difference_as_percent_of_the_mean_size": 23.6, "mean_absolute_difference_in_changes_between_members_as_percent_of_their_mean_size": 260.0}}}, {"quantity": "the largest rise on the whole way from the reactants to the products, any desorption included, in eV", "methods_and_checks": ["A model of a step in thermal atomic layer etching. Materials and reagents are varied systematically, so this pair needn't be a known or workable etch. A star marks what is bound to the surface. Each gas is the one written molecule, though some would condense or form dimers, as those of Al and Ga do strongly. Plane-wave PAW DFT on slabs in the DFT code, with no zero-point terms. A learned potential proposed the structures, r²SCAN+rVV10 converged them, and any other method is a single point on those. This sort missed our check against the temperatures at which chlorosilanes begin to exchange Cl for F on fluoride powders, which tests only an order. Over 14 cases, the path's highest point over the free reagent in r²SCAN+rVV10 put 16 of 22 like pairs (73%) in the measured order, where the mark was 75% and chance gives 50%. No other reagent or sort of surface was tested. Si(CH₃)₄, which doesn't react, lay above SiCl₄ on 5 of the 5 fluorides that have both values, where the mark was 5 of 6. No single step's measured barrier was found. RPBE has no dispersion term, so can put a state that dispersion binds, as it does a large adsorbed molecule, far too high. The methods' agreement is therefore also counted without it. A search with twice the effort and another seed led DFT to a highest saddle or a product over 0.1 eV lower in 8 of 28 repeated cases (by up to 1.19 eV), and to another sort of outcome in 3. On bare oxides alone, it found a lower one in 4 of 7. "], "members": [{"member": "HfF₄(-111)", "note": "F* + Si(CH₃)₄ → CH₃* + SiF(CH₃)₃. Si goes to a terminal F of the same Hf atom.", "r²SCAN+rVV10": 1.37, "HSE06-D3(BJ)": 1.46, "rev-vdW-DF2": 1.41, "RPBE": 2.47, "ωB97M-V": 1.33}, {"member": "HfF₄(100)", "note": "F* + Si(CH₃)₄ → CH₃* + SiF(CH₃)₃. Si goes to a terminal F of the same Hf atom.", "r²SCAN+rVV10": 1.42, "HSE06-D3(BJ)": 1.48, "rev-vdW-DF2": 1.39, "RPBE": 2.08, "ωB97M-V": 1.37}, {"member": "HfF₄(100) with one added HfF₄ unit", "note": "No reliable value was found."}, {"member": "amorphous HfF₄", "note": "F* + Si(CH₃)₄ → CH₃* + SiF(CH₃)₃. Si goes to a terminal F of the same Hf atom. Its own record lists a doubt. It counts from the gas bound at another site.", "r²SCAN+rVV10": 1.32, "HSE06-D3(BJ)": 1.39, "rev-vdW-DF2": 1.31, "RPBE": 1.96, "ωB97M-V": 1.33}], "agreement": {"margin": 0.03, "all methods but RPBE": {"on_each_member's_sign": {"agree": 3, "disagree": 0}, "on_each_pair's_order": {"agree": 1, "disagree": 0, "too_close_to_tell": 2}}, "all methods": {"on_each_member's_sign": {"agree": 3, "disagree": 0}, "on_each_pair's_order": {"agree": 1, "disagree": 1, "too_close_to_tell": 1}}, "HSE06-D3(BJ) against r²SCAN+rVV10": {"on_each_member's_sign": {"agree": 3, "disagree": 0}, "on_each_pair's_order": {"agree": 2, "disagree": 0, "too_close_to_tell": 1}, "mean_difference": 0.0733, "mean_absolute_difference_as_percent_of_the_mean_size": 5.4, "mean_absolute_difference_in_changes_between_members_as_percent_of_their_mean_size": 30.0}, "rev-vdW-DF2 against r²SCAN+rVV10": {"on_each_member's_sign": {"agree": 3, "disagree": 0}, "on_each_pair's_order": {"agree": 2, "disagree": 0, "too_close_to_tell": 1}, "mean_difference": 0.0, "mean_absolute_difference_as_percent_of_the_mean_size": 1.9, "mean_absolute_difference_in_changes_between_members_as_percent_of_their_mean_size": 70.0}, "ωB97M-V against r²SCAN+rVV10": {"on_each_member's_sign": {"agree": 3, "disagree": 0}, "on_each_pair's_order": {"agree": 2, "disagree": 0, "too_close_to_tell": 1}, "mean_difference": -0.0267, "mean_absolute_difference_as_percent_of_the_mean_size": 2.4, "mean_absolute_difference_in_changes_between_members_as_percent_of_their_mean_size": 60.0}, "RPBE against r²SCAN+rVV10": {"on_each_member's_sign": {"agree": 3, "disagree": 0}, "on_each_pair's_order": {"agree": 2, "disagree": 1}, "mean_difference": 0.8, "mean_absolute_difference_as_percent_of_the_mean_size": 58.4, "mean_absolute_difference_in_changes_between_members_as_percent_of_their_mean_size": 460.0}}}, {"quantity": "the saddle's energy from the gas, in eV", "methods_and_checks": ["A model of a step in thermal atomic layer etching. Materials and reagents are varied systematically, so this pair needn't be a known or workable etch. A star marks what is bound to the surface. Each gas is the one written molecule, though some would condense or form dimers, as those of Al and Ga do strongly. Plane-wave PAW DFT on slabs in the DFT code, with no zero-point terms. A learned potential proposed the structures, r²SCAN+rVV10 converged them, and any other method is a single point on those. This sort missed our check against the temperatures at which chlorosilanes begin to exchange Cl for F on fluoride powders, which tests only an order. Over 14 cases, the path's highest point over the free reagent in r²SCAN+rVV10 put 16 of 22 like pairs (73%) in the measured order, where the mark was 75% and chance gives 50%. No other reagent or sort of surface was tested. Si(CH₃)₄, which doesn't react, lay above SiCl₄ on 5 of the 5 fluorides that have both values, where the mark was 5 of 6. No single step's measured barrier was found. RPBE has no dispersion term, so can put a state that dispersion binds, as it does a large adsorbed molecule, far too high. The methods' agreement is therefore also counted without it. A search with twice the effort and another seed led DFT to a highest saddle or a product over 0.1 eV lower in 8 of 28 repeated cases (by up to 1.19 eV), and to another sort of outcome in 3. On bare oxides alone, it found a lower one in 4 of 7. "], "members": [{"member": "HfF₄(-111)", "note": "F* + Si(CH₃)₄ → CH₃* + SiF(CH₃)₃. Si goes to a terminal F of the same Hf atom.", "r²SCAN+rVV10": 0.87, "HSE06-D3(BJ)": 0.99, "rev-vdW-DF2": 1.12, "RPBE": 2.47, "ωB97M-V": 0.87}, {"member": "HfF₄(100)", "note": "F* + Si(CH₃)₄ → CH₃* + SiF(CH₃)₃. Si goes to a terminal F of the same Hf atom.", "r²SCAN+rVV10": 0.83, "HSE06-D3(BJ)": 0.91, "rev-vdW-DF2": 1.0, "RPBE": 2.08, "ωB97M-V": 0.79}, {"member": "HfF₄(100) with one added HfF₄ unit", "note": "F* + Si(CH₃)₄ → CH₃* + SiF(CH₃)₃. Si goes to a terminal F of the same Hf atom. Its starting surface lies 0.1 eV above its lowest form. Its own record lists a doubt.", "r²SCAN+rVV10": 1.01, "HSE06-D3(BJ)": 1.09, "rev-vdW-DF2": 1.15, "RPBE": 1.94, "ωB97M-V": 1.0}, {"member": "amorphous HfF₄", "note": "F* + Si(CH₃)₄ → CH₃* + SiF(CH₃)₃. Si goes to a terminal F of the same Hf atom. Its own record lists a doubt.", "r²SCAN+rVV10": 0.79, "HSE06-D3(BJ)": 0.85, "rev-vdW-DF2": 0.94, "RPBE": 1.96, "ωB97M-V": 0.8}], "agreement": {"margin": 0.03, "all methods but RPBE": {"on_each_member's_sign": {"agree": 4, "disagree": 0}, "on_each_pair's_order": {"agree": 4, "disagree": 0, "too_close_to_tell": 2}}, "all methods": {"on_each_member's_sign": {"agree": 4, "disagree": 0}, "on_each_pair's_order": {"agree": 2, "disagree": 2, "too_close_to_tell": 2}}, "HSE06-D3(BJ) against r²SCAN+rVV10": {"on_each_member's_sign": {"agree": 4, "disagree": 0}, "on_each_pair's_order": {"agree": 6, "disagree": 0}, "mean_difference": 0.085, "mean_absolute_difference_as_percent_of_the_mean_size": 9.7, "mean_absolute_difference_in_changes_between_members_as_percent_of_their_mean_size": 25.7}, "rev-vdW-DF2 against r²SCAN+rVV10": {"on_each_member's_sign": {"agree": 4, "disagree": 0}, "on_each_pair's_order": {"agree": 5, "disagree": 0, "too_close_to_tell": 1}, "mean_difference": 0.177, "mean_absolute_difference_as_percent_of_the_mean_size": 20.3, "mean_absolute_difference_in_changes_between_members_as_percent_of_their_mean_size": 50.0}, "ωB97M-V against r²SCAN+rVV10": {"on_each_member's_sign": {"agree": 4, "disagree": 0}, "on_each_pair's_order": {"agree": 5, "disagree": 0, "too_close_to_tell": 1}, "mean_difference": -0.01, "mean_absolute_difference_as_percent_of_the_mean_size": 1.7, "mean_absolute_difference_in_changes_between_members_as_percent_of_their_mean_size": 22.9}, "RPBE against r²SCAN+rVV10": {"on_each_member's_sign": {"agree": 4, "disagree": 0}, "on_each_pair's_order": {"agree": 3, "disagree": 2, "too_close_to_tell": 1}, "mean_difference": 1.24, "mean_absolute_difference_as_percent_of_the_mean_size": 141.4, "mean_absolute_difference_in_changes_between_members_as_percent_of_their_mean_size": 298.6}}}, {"quantity": "the adsorption energy, in eV", "methods_and_checks": ["A model of a step in thermal atomic layer etching. Materials and reagents are varied systematically, so this pair needn't be a known or workable etch. A star marks what is bound to the surface. Each gas is the one written molecule, though some would condense or form dimers, as those of Al and Ga do strongly. Plane-wave PAW DFT on slabs in the DFT code, with no zero-point terms. A learned potential proposed the structures, r²SCAN+rVV10 converged them, and any other method is a single point on those. This sort missed our check against the temperatures at which chlorosilanes begin to exchange Cl for F on fluoride powders, which tests only an order. Over 14 cases, the path's highest point over the free reagent in r²SCAN+rVV10 put 16 of 22 like pairs (73%) in the measured order, where the mark was 75% and chance gives 50%. No other reagent or sort of surface was tested. Si(CH₃)₄, which doesn't react, lay above SiCl₄ on 5 of the 5 fluorides that have both values, where the mark was 5 of 6. No single step's measured barrier was found. RPBE has no dispersion term, so can put a state that dispersion binds, as it does a large adsorbed molecule, far too high. The methods' agreement is therefore also counted without it. A search with twice the effort and another seed led DFT to a highest saddle or a product over 0.1 eV lower in 8 of 28 repeated cases (by up to 1.19 eV), and to another sort of outcome in 3. On bare oxides alone, it found a lower one in 4 of 7. "], "members": [{"member": "HfF₄(-111)", "note": "F* + Si(CH₃)₄ → CH₃* + SiF(CH₃)₃.", "r²SCAN+rVV10": -0.5, "HSE06-D3(BJ)": -0.47, "rev-vdW-DF2": -0.29, "RPBE": 0.64, "ωB97M-V": -0.46}, {"member": "HfF₄(100)", "note": "F* + Si(CH₃)₄ → CH₃* + SiF(CH₃)₃.", "r²SCAN+rVV10": -0.59, "HSE06-D3(BJ)": -0.57, "rev-vdW-DF2": -0.39, "RPBE": 0.46, "ωB97M-V": -0.58}, {"member": "HfF₄(100) with one added HfF₄ unit", "note": "F* + Si(CH₃)₄ → CH₃* + SiF(CH₃)₃. Its starting surface lies 0.1 eV above its lowest form. Its own record lists a doubt.", "r²SCAN+rVV10": -0.62, "HSE06-D3(BJ)": -0.59, "rev-vdW-DF2": -0.38, "RPBE": 0.56, "ωB97M-V": -0.6}, {"member": "amorphous HfF₄", "note": "F* + Si(CH₃)₄ → CH₃* + SiF(CH₃)₃. Its own record lists a doubt.", "r²SCAN+rVV10": -0.53, "HSE06-D3(BJ)": -0.54, "rev-vdW-DF2": -0.38, "RPBE": 0.34, "ωB97M-V": -0.53}], "agreement": {"margin": 0.03, "all methods but RPBE": {"on_each_member's_sign": {"agree": 4, "disagree": 0}, "on_each_pair's_order": {"agree": 2, "disagree": 0, "too_close_to_tell": 4}}, "all methods": {"on_each_member's_sign": {"agree": 0, "disagree": 4}, "on_each_pair's_order": {"agree": 2, "disagree": 2, "too_close_to_tell": 2}}, "HSE06-D3(BJ) against r²SCAN+rVV10": {"on_each_member's_sign": {"agree": 4, "disagree": 0}, "on_each_pair's_order": {"agree": 3, "disagree": 0, "too_close_to_tell": 3}, "mean_difference": 0.0175, "mean_absolute_difference_as_percent_of_the_mean_size": 4.0, "mean_absolute_difference_in_changes_between_members_as_percent_of_their_mean_size": 31.0}, "rev-vdW-DF2 against r²SCAN+rVV10": {"on_each_member's_sign": {"agree": 4, "disagree": 0}, "on_each_pair's_order": {"agree": 2, "disagree": 0, "too_close_to_tell": 4}, "mean_difference": 0.2, "mean_absolute_difference_as_percent_of_the_mean_size": 35.7, "mean_absolute_difference_in_changes_between_members_as_percent_of_their_mean_size": 66.7}, "ωB97M-V against r²SCAN+rVV10": {"on_each_member's_sign": {"agree": 4, "disagree": 0}, "on_each_pair's_order": {"agree": 4, "disagree": 0, "too_close_to_tell": 2}, "mean_difference": 0.0175, "mean_absolute_difference_as_percent_of_the_mean_size": 3.1, "mean_absolute_difference_in_changes_between_members_as_percent_of_their_mean_size": 31.0}, "RPBE against r²SCAN+rVV10": {"on_each_member's_sign": {"agree": 0, "disagree": 4}, "on_each_pair's_order": {"agree": 2, "disagree": 2, "too_close_to_tell": 2}, "mean_difference": 1.06, "mean_absolute_difference_as_percent_of_the_mean_size": 189.3, "mean_absolute_difference_in_changes_between_members_as_percent_of_their_mean_size": 242.9}}}, {"quantity": "the reaction energy, in eV", "methods_and_checks": ["A model of a step in thermal atomic layer etching. Materials and reagents are varied systematically, so this pair needn't be a known or workable etch. A star marks what is bound to the surface. Each gas is the one written molecule, though some would condense or form dimers, as those of Al and Ga do strongly. Plane-wave PAW DFT on slabs in the DFT code, with no zero-point terms. A learned potential proposed the structures, r²SCAN+rVV10 converged them, and any other method is a single point on those. This sort missed our check against the temperatures at which chlorosilanes begin to exchange Cl for F on fluoride powders, which tests only an order. Over 14 cases, the path's highest point over the free reagent in r²SCAN+rVV10 put 16 of 22 like pairs (73%) in the measured order, where the mark was 75% and chance gives 50%. No other reagent or sort of surface was tested. Si(CH₃)₄, which doesn't react, lay above SiCl₄ on 5 of the 5 fluorides that have both values, where the mark was 5 of 6. No single step's measured barrier was found. RPBE has no dispersion term, so can put a state that dispersion binds, as it does a large adsorbed molecule, far too high. The methods' agreement is therefore also counted without it. A search with twice the effort and another seed led DFT to a highest saddle or a product over 0.1 eV lower in 8 of 28 repeated cases (by up to 1.19 eV), and to another sort of outcome in 3. On bare oxides alone, it found a lower one in 4 of 7. "], "members": [{"member": "HfF₄(-111)", "note": "F* + Si(CH₃)₄ → CH₃* + SiF(CH₃)₃.", "r²SCAN+rVV10": 0.69, "HSE06-D3(BJ)": 0.67, "rev-vdW-DF2": 0.73, "RPBE": 0.81, "ωB97M-V": 0.64}, {"member": "HfF₄(100)", "note": "F* + Si(CH₃)₄ → CH₃* + SiF(CH₃)₃.", "r²SCAN+rVV10": 0.65, "HSE06-D3(BJ)": 0.63, "rev-vdW-DF2": 0.71, "RPBE": 0.8, "ωB97M-V": 0.61}, {"member": "HfF₄(100) with one added HfF₄ unit", "note": "F* + Si(CH₃)₄ → CH₃* + SiF(CH₃)₃. The surfaces before and after are each in the lowest form that was found with the ligand on that atom, and not the path's own. Any moves count from a rebuilt surface, 0.09 eV below the prepared one in r²SCAN+rVV10, in which the Hf atom has 6 F as neighbours. r²SCAN+rVV10 chose those forms, and in rev-vdW-DF2, RPBE and HSE06-D3(BJ) the path's own starting surface is lower. Its own record lists a doubt.", "r²SCAN+rVV10": 0.77, "rev-vdW-DF2": 0.61, "RPBE": 0.12, "HSE06-D3(BJ)": 0.58, "ωB97M-V": 0.76}, {"member": "amorphous HfF₄", "note": "F* + Si(CH₃)₄ → CH₃* + SiF(CH₃)₃. Its own record lists a doubt.", "r²SCAN+rVV10": 0.67, "HSE06-D3(BJ)": 0.66, "rev-vdW-DF2": 0.71, "RPBE": 0.82, "ωB97M-V": 0.63}], "agreement": {"margin": 0.03, "all methods but RPBE": {"on_each_member's_sign": {"agree": 4, "disagree": 0}, "on_each_pair's_order": {"agree": 0, "disagree": 3, "too_close_to_tell": 3}}, "all methods": {"on_each_member's_sign": {"agree": 4, "disagree": 0}, "on_each_pair's_order": {"agree": 0, "disagree": 3, "too_close_to_tell": 3}}, "HSE06-D3(BJ) against r²SCAN+rVV10": {"on_each_member's_sign": {"agree": 4, "disagree": 0}, "on_each_pair's_order": {"agree": 1, "disagree": 3, "too_close_to_tell": 2}, "mean_difference": -0.06, "mean_absolute_difference_as_percent_of_the_mean_size": 8.6, "mean_absolute_difference_in_changes_between_members_as_percent_of_their_mean_size": 142.1}, "rev-vdW-DF2 against r²SCAN+rVV10": {"on_each_member's_sign": {"agree": 4, "disagree": 0}, "on_each_pair's_order": {"agree": 0, "disagree": 3, "too_close_to_tell": 3}, "mean_difference": -0.005, "mean_absolute_difference_as_percent_of_the_mean_size": 10.8, "mean_absolute_difference_in_changes_between_members_as_percent_of_their_mean_size": 173.7}, "ωB97M-V against r²SCAN+rVV10": {"on_each_member's_sign": {"agree": 4, "disagree": 0}, "on_each_pair's_order": {"agree": 3, "disagree": 0, "too_close_to_tell": 3}, "mean_difference": -0.035, "mean_absolute_difference_as_percent_of_the_mean_size": 5.0, "mean_absolute_difference_in_changes_between_members_as_percent_of_their_mean_size": 31.6}, "RPBE against r²SCAN+rVV10": {"on_each_member's_sign": {"agree": 4, "disagree": 0}, "on_each_pair's_order": {"agree": 0, "disagree": 3, "too_close_to_tell": 3}, "mean_difference": -0.0575, "mean_absolute_difference_as_percent_of_the_mean_size": 38.5, "mean_absolute_difference_in_changes_between_members_as_percent_of_their_mean_size": 639.5}}}]}